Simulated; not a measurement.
{"formula": "CsNaThBr6", "space_group": "P-31c", "property": "band gap", "method": {"name": "HSE06, without phonons or spin–orbit coupling, but for the values that name the coupling", "program": "dft"}, "notes": ["HSE06's band edges were sought on its k-mesh, at points where the ground state's bands lie at or near their edges, and where its own levels pointed to a narrower gap. So a place that symmetry doesn't fix is usually taken from those bands, and is only rough.", "The change that spin–orbit coupling makes to the gap is from HSE06 made self-consistent with it.", "Coordinates of k are in the reciprocal axes of the conventional cell."], "structure": {"cell": {"a": 7.54, "c": 15.136}, "sites": [["Cs", "2b", 0, 0, 0], ["Na", "2c", "1/3", "2/3", 0.25], ["Th", "2d", "2/3", "1/3", 0.25], ["Br", "12i", 0.0089, 0.3834, 0.6397]], "relaxed_in": "r²SCAN+rVV10", "starting_structure": "a calculated one from the Alexandria database"}, "values": {"band_gap_eV": 5.73, "gap_type": "indirect", "valence_top_at": "near k = (0.18, 0.15, 0.41)", "conduction_bottom_at": "near k = (0.67, −0.33, 0.33)", "least_direct_gap_eV": 5.76, "least_direct_gap_at": "M", "band_gap_with_spin_orbit_eV": 5.56, "least_direct_gap_with_spin_orbit_eV": 5.63}, "ground_state": {"method": "r²SCAN+rVV10", "program": "dft", "energy_above_hull_meV_per_atom": 52, "band_gap_eV": 4.58, "band_gap_with_spin_orbit_eV": 4.39, "magnetic_order": "none"}, "notes_on_the_results": {"on_the_method": {"known_error": "In our tests on ten ionic halides to which it gave 4 to 6 eV, HSE06 was 1.1 to 2.6 eV narrower than the measured band gap."}}, "run_times": {"this_property": ["HSE06 single point with band energies, 2 runs (18 atoms, 12 k-points): 27 s (bands at 1 k-point) and 49 s (bands at 3 k-points) on 16 vCPUs (Intel Xeon).", "HSE06+SOC single point with band energies (18 atoms, 12 k-points, bands at 1 k-point): 2.8 min on 32 vCPUs (Intel Xeon).", "Together these used 1.8 vCPU-hours."]}}